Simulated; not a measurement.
{"formula": "Al6C3N2", "space_group": "R-3m", "property": "Bader charges", "method": {"name": "r²SCAN, with Bader's analysis of the density", "program": "our DFT code", "known_error": "In our tests on over 100 crystals, our DFT code's and VASP's mean charges of an element differed by 0.01 e in the median, and by about 0.3 e at most, in perchlorates, where our DFT code's match a calculation with all the electrons."}, "notes": ["Sites are numbered by element in the order of the structure's list, and are given only where an element's atoms differ by 0.05 e or more.", "A Bader charge is not an oxidation state: in a salt it's usually smaller, and in an alloy it also counts how the atoms share the space.", "Our own script averages the atoms' charges, and gives any maximum of the density on a bond between two like atoms of a non-metal or metalloid to those atoms.", "Electrons between the atoms, as in an electride, count as an atom's unless the density has a maximum there."], "caution": "The crystal's structure or ground state is in some doubt; see the notes after the results.", "structure": {"cell": {"a": 3.256, "c": 40.255}, "sites": [["Al", "6c", 0, 0, 0.0873], ["Al", "6c", 0, 0, 0.1893], ["Al", "6c", 0, 0, 0.3087], ["C", "3a", 0, 0, 0], ["C", "6c", 0, 0, 0.1349], ["N", "6c", 0, 0, 0.2637]], "relaxed_in": "r²SCAN", "starting_structure": "a measured one from the Crystallography Open Database"}, "values": {"mean_charges_e": {"Al": 2.41, "C": -3.17, "N": -2.47}, "charges_of_unlike_sites_e": {"C1": -3.22, "C2": -3.15}, "mean_basin_volumes_Å3": {"Al": 4.2, "C": 20.2, "N": 18.8}}, "ground_state": {"method": "r²SCAN", "program": "our DFT code", "energy_above_hull_meV_per_atom": 101, "magnetic_order": "none"}, "notes_on_the_results": {"notes": ["The remaining notes are on the crystal's structure and ground state.", "The ground state's bands, in r²SCAN, touch or overlap only slightly, and that functional can close a real gap."]}, "run_times": {"this_property": ["Our DFT code, r²SCAN single point with Bader charges (11 atoms, 675 k-points): 13 s on 4 vCPUs (AMD EPYC)."]}}